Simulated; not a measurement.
{"formula": "Na2Ca3PbO6", "space_group": "C2/m", "property": "refractive index and optical absorption", "method": {"name": "r²SCAN by independent particles, moved to HSE06's gap, without excitons, local fields, phonons or spin–orbit coupling", "program": "dft", "known_error": "In our tests on 54 crystals with direct gaps over 1.2 eV, it missed the refractive index measured below the gap by 3% on average, while Abbe numbers were about a quarter too high, and absorption near the edge was often only half the measured."}, "notes": ["If p, d or f levels of Pb form a band edge, spin–orbit coupling mixes them, which can shrink the spread between polarisations.", "The onsets share the error of HSE06's gap. In our tests on 150 semiconductors to which it gave 1 to 4 eV, HSE06 missed the measured gap by 0.3 eV on average, and was up to about 1 eV too narrow in ionic ones.", "The remaining notes are on the crystal's structure and ground state.", "The gap in r²SCAN is typically 20 to 30% too narrow, by our tests."], "structure": {"cell": {"a": 5.866, "b": 10.13, "c": 5.709, "beta": 110.02}, "sites": [["Na", "4g", 0, 0.1661, 0], ["Ca", "2c", 0, 0, 0.5], ["Ca", "4h", 0, 0.3279, 0.5], ["Pb", "2b", 0, 0.5, 0], ["O", "4i", 0.2774, 0, 0.2462], ["O", "8j", 0.2397, 0.3446, 0.2527]], "relaxed_in": "r²SCAN", "starting_structure": "a calculated one from the Alexandria database"}, "values": {"refractive_index_at_long_wavelengths": 1.95, "electronic_permittivity": 3.8, "refractive_index_at_589_nm": 2.02, "refractive_index_at_589_nm_by_polarisation": {"along b": 2.0, "perpendicular to the bc plane": 2.01, "along c": 2.05}, "birefringence_at_long_wavelengths": 0.037, "birefringence_at_589_nm": 0.049, "abbe_number": 15, "onset_of_direct_absorption_at_1_per_μm_eV": 3.24, "onset_above_band_gap_eV": 0.11, "onset_of_direct_absorption_at_10_per_μm_eV": 3.62, "direct_absorption_at_589_nm_per_μm": 0, "efficiency_of_an_ideal_solar_cell_0.5_μm_thick_by_direct_absorption_percent": 2.5}, "ground_state": {"method": "r²SCAN", "program": "dft", "energy_above_hull_meV_per_atom": 25, "magnetic_order": "none"}, "notes_on_the_results": {"notes": ["Every transition is moved up by 0.96 eV, which makes the least direct gap 3.21 eV, as in HSE06. The band gap in HSE06 is 3.13 eV, and without phonons nothing is absorbed between the two.", "The transition across r²SCAN's least direct gap, at Γ, is allowed: its Kane energy 2|p|²/m is 1.19 eV, as a mean over polarisations. Another strong transition lies only 0.08 eV higher, and isn't counted.", "Some polarisation reaches 1 per μm at 3.21 eV, and at 3.29 eV all of them do, a spread of 0.08 eV. The first polarisation lies at 47° from c and the last at 21° from a, 85° apart.", "Up to 10 eV, the mean ε₂, smoothed by 0.1 eV, has peaks of 3.0 at 4.4 eV, 5.5 at 6.5 eV and 5.0 at 8.8 eV.", "Sunlight (AM1.5G) offers 1.2 mA/cm² above the band gap of 3.13 eV, of which a film 500 nm thick on a mirror, with no reflection at its front, absorbs 1.0 by direct transitions. With only the radiative loss of a perfect absorber with that gap, a film's efficiency would be 2.5%."]}, "run_times": {"this_property": ["HSE06 single point with band energies (12 atoms, 4×4×4 k-mesh, bands at 2 k-points): 16 s on 16 vCPUs (Intel Xeon).", "r²SCAN single point with independent-particle optics (12 atoms, 5×5×5 k-mesh, 100 bands, k·p interpolation between the k-points): 67 s on 4 vCPUs (Intel Xeon).", "r²SCAN single point with independent-particle optics (12 atoms, 5×5×5 k-mesh, 1 k-point for the optics, 33 empty bands): 23 s on 4 vCPUs (Intel Xeon).", "Together these used 10 vCPU-minutes."]}}